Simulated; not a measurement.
{"formula": "La8RhIr5", "space_group": "I-4", "property": "relaxed structure and formation energy", "method": {"name": "r²SCAN", "program": "our DFT code", "known_error": "On alloys and other crystals with few anions or none in our tests, it missed measured formation enthalpies by 0.05 eV per atom and volumes by 1.5% on average. Its competing phases and elements may have used any of our builds. Put on one zero, their energies agreed within 0.13 meV per atom in nine of ten, but about one magnetic run in fifty ended in another state."}, "notes": ["A learned potential took the relaxation's first steps, and DFT finished it. No distortion of lower symmetry was looked for, except any that an order of spins or orbitals brings, so the crystal may be unstable against one.", "The values with spin–orbit coupling rest on a further run, with no atom moved. All the others leave it out. In our tests on six compounds, our DFT code and VASP differed by 0.01 eV per atom on average in the coupling's effect on the formation energy.", "The hull is built from a list of measured and predicted phases of these elements, in the same method. Most of those were relaxed by a learned potential and then loosely by DFT, which in a few left the potential's cell as it was.", "In our tests the cohesive energies of 22 transition metals missed by 0.4 eV per atom on average, and a compound carries its elements' errors in proportion.", "The states at the Fermi level are averaged over about 0.1 eV.", "A label such as La1 counts that element's sites, in the structure's order.", "The formation energy is relative to double hcp La, fcc Rh and fcc Ir.", "Our list of phases has no other structure of this formula, so none was compared."], "values": {"formation_energy_eV_per_atom": -0.758, "energy_above_hull_meV_per_atom": 3, "cohesive_energy_eV_per_atom": 5.94, "band_gap_eV": 0.0, "states_at_fermi_level_per_eV_per_atom": 0.65, "unenhanced_sommerfeld_coefficient_mJ_per_K2_per_mol_of_atoms": 1.53, "density_g_per_cm3": 9.94, "volume_Å3_per_atom": 25.95, "magnetic_order": "none", "formation_energy_with_spin_orbit_eV_per_atom": -0.722, "band_gap_with_spin_orbit_eV": 0.0, "states_at_fermi_level_with_spin_orbit_per_eV_per_atom": 0.58, "dimensions_of_bonding": 3, "is_polar": false, "nearest_neighbours_Å": {"La–Ir": 2.86, "La–Rh": 2.87}, "neighbours": {"La1": "5 Ir (2 at 2.86 and 3 at 3.38 to 3.41 Å), 1 Rh at 2.87 Å and 5 La at 3.62 to 3.90 Å", "La2": "5 Ir (3 at 2.86 to 2.87 and 2 at 3.36 to 3.40 Å), 1 Rh at 3.42 Å and 5 La at 3.62 to 3.90 Å", "Rh": "8 La (4 at 2.87 and 4 at 3.42 Å)", "Ir1": "8 La (4 at 2.87 and 4 at 3.38 Å)", "Ir2": "8 La (4 at 2.86 to 2.87 and 4 at 3.36 to 3.41 Å)"}, "lowest_mixture_of_other_formulas": [{"formula": "La4Ir3", "space_group": "I-43d", "share_of_atoms": 0.667, "formation_energy_eV_per_atom": -0.76, "structure_is_by_analogy": true}, {"formula": "La5Ir3", "space_group": "P4/ncc", "share_of_atoms": 0.191, "formation_energy_eV_per_atom": -0.729, "structure_is_from": "the Materials Project"}, {"formula": "LaRh", "space_group": "P6_3/mmc", "share_of_atoms": 0.143, "formation_energy_eV_per_atom": -0.812, "structure_is_from": "Alexandria"}], "energy_above_that_mixture_meV_per_atom": 3}, "structure": {"cell": {"a": 8.99, "c": 8.991}, "sites": [["La", "8g", 0.0552, 0.3065, 0.9323], ["La", "8g", 0.0581, 0.1947, 0.321], ["Rh", "2a", 0, 0, 0], ["Ir", "2c", 0, 0.5, 0.25], ["Ir", "8g", 0.1267, 0.2498, 0.6272]], "relaxed_in": "r²SCAN", "before_relaxation": {"source": "a calculated one from the Alexandria database", "space_group": "I-4", "cell": {"a": 9.004, "c": 9.009}, "sites": [["La", "8g", 0.058, 0.3095, 0.9347], ["La", "8g", 0.0605, 0.1919, 0.3182], ["Rh", "2a", 0, 0, 0], ["Ir", "2c", 0, 0.5, 0.25], ["Ir", "8g", 0.126, 0.2498, 0.627]]}}, "notes_on_the_results": {"notes": ["The relaxed crystal is itself among the listed phases, one from Alexandria.", "No lower state came from starting with parallel or opposed spins."]}, "run_times": {"relaxation_and_ground_state": ["The learned potential PET-MAD, first guess at the structure, which DFT may not use (14 atoms): 14 s on 4 vCPUs (AMD EPYC).", "Our DFT code, r²SCAN single point, 2 runs (14 atoms): 21 s (96 k-points, light settings) and 31 s (3×3×3 k-mesh, spin-polarised) on 4 vCPUs (AMD EPYC).", "Our DFT code, r²SCAN single point, 12 runs (14 atoms): from 10 s to 37 s (both of those: 96 k-points, spin-polarised, light settings) on 16 vCPUs (AMD EPYC), summing to 3.6 min.", "Our DFT code, r²SCAN relaxation (14 atoms, 108 k-points, 5 steps): 23 s on 16 vCPUs (AMD EPYC).", "Our DFT code, r²SCAN single point with band energies (14 atoms, 108 k-points, bands at 87 k-points): 26 s on 16 vCPUs (AMD EPYC).", "Our DFT code, r²SCAN single point with density of states (14 atoms, 4×4×4 k-mesh, 8×8×8 k-mesh for the density of states): 18 s on 16 vCPUs (AMD EPYC).", "Our DFT code, r²SCAN+SOC single point with density of states (14 atoms, 4×4×4 k-mesh, 8×8×8 k-mesh for the density of states): 93 s on 16 vCPUs (AMD EPYC).", "Together these used 1.7 vCPU-hours."]}}